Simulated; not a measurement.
{"series": "Zn on La's site in different crystals", "what_changes": "the host, in order of its band gap", "about": "These values are gathered from the members' own records, and the series may have further members that aren't given here. A pair of members is compared in the methods that have both. The methods disagree on it if two put it in opposite orders, each by more than any stated margin, and it's otherwise too close to tell if one is within that margin. Signs are counted likewise. A percentage is null where the mean size is within the margin. Agreement between methods doesn't show that they're right.", "quantities": [{"quantity": "the donor level, at which it stops being positive, in eV below the conduction-band bottom", "methods_and_checks": ["Each member is one guest atom in a supercell at one k-point, corrected for the cell's size, and usually by a larger cell in r²SCAN, which in narrow gaps has four. With VASP its structures were searched for in PBEsol and relaxed in r²SCAN, with rVV10 where that is named. The hybrids HSE06 and DD-RSH-CAM, in our DFT code, start mainly from those and from each other's, and r²SCAN's levels are set against HSE06's band edges, so the three aren't independent. Spin–orbit coupling is left out. Where an element has several sites, members may be on different ones. A value that isn't settled is left out, and the members' own records have further doubts. On 104 measured levels r²SCAN was 14% of the gap off on average, which passed our mark. It missed on 3d metals on a site and in Ge. On 105 measured levels HSE06 was 13% of the gap off on average, which passed our mark. It missed on 3d metals on a site, on interstitials and in Ge. On 98 measured levels DD-RSH-CAM was 16% of the gap off on average, which passed our mark. It missed on 3d metals on a site, on interstitials, in Ge, on single acceptors, on interstitial hydrogen and on 3d metals. The tests of the method as it's run here weren't blind: the calculation, and our rules for which values count, were refined after results on those cases had been seen, though nothing was fitted to them. In earlier blind tests against measurement, all three passed our mark on hydrogen and missed it on single donors, and r²SCAN passed it on 3d metals and missed it on single acceptors. A level in the gap is never negative, so the tally of signs says nothing here."], "members": [{"member": "La2O3 (Ia-3)", "note": "It is (+1/−1) in each method.", "r²SCAN": 3.83, "HSE06": 3.68, "DD-RSH-CAM": 3.94}, {"member": "La2O3 (P-3m1)", "note": "It is (+1/−1) in each method.", "r²SCAN": 4.07, "HSE06": 3.91, "DD-RSH-CAM": 4.15}, {"member": "LaAlO3 (R-3c)", "note": "It is (+1/−1) in HSE06 and DD-RSH-CAM. It isn't settled in r²SCAN. It has no larger supercell.", "HSE06": 4.85, "DD-RSH-CAM": 5.03}], "agreement": {"margin": 0.05, "all methods": {"on_each_member's_sign": {"agree": 3, "disagree": 0}, "on_each_pair's_order": {"agree": 3, "disagree": 0}}, "DD-RSH-CAM against HSE06": {"on_each_member's_sign": {"agree": 3, "disagree": 0}, "on_each_pair's_order": {"agree": 3, "disagree": 0}, "mean_difference": 0.227, "mean_absolute_difference_as_percent_of_the_mean_size": 5.5, "mean_absolute_difference_in_changes_between_members_as_percent_of_their_mean_size": 6.8}, "r²SCAN against HSE06": {"on_each_member's_sign": {"agree": 2, "disagree": 0}, "on_each_pair's_order": {"agree": 1, "disagree": 0}, "mean_difference": 0.155, "mean_absolute_difference_as_percent_of_the_mean_size": 4.1, "mean_absolute_difference_in_changes_between_members_as_percent_of_their_mean_size": 4.3}}}, {"quantity": "the acceptor level, at which it turns negative, in eV above the valence-band top", "methods_and_checks": ["Each member is one guest atom in a supercell at one k-point, corrected for the cell's size, and usually by a larger cell in r²SCAN, which in narrow gaps has four. With VASP its structures were searched for in PBEsol and relaxed in r²SCAN, with rVV10 where that is named. The hybrids HSE06 and DD-RSH-CAM, in our DFT code, start mainly from those and from each other's, and r²SCAN's levels are set against HSE06's band edges, so the three aren't independent. Spin–orbit coupling is left out. Where an element has several sites, members may be on different ones. A value that isn't settled is left out, and the members' own records have further doubts. On 104 measured levels r²SCAN was 14% of the gap off on average, which passed our mark. It missed on 3d metals on a site and in Ge. On 105 measured levels HSE06 was 13% of the gap off on average, which passed our mark. It missed on 3d metals on a site, on interstitials and in Ge. On 98 measured levels DD-RSH-CAM was 16% of the gap off on average, which passed our mark. It missed on 3d metals on a site, on interstitials, in Ge, on single acceptors, on interstitial hydrogen and on 3d metals. The tests of the method as it's run here weren't blind: the calculation, and our rules for which values count, were refined after results on those cases had been seen, though nothing was fitted to them. In earlier blind tests against measurement, all three passed our mark on hydrogen and missed it on single donors, and r²SCAN passed it on 3d metals and missed it on single acceptors. A level in the gap is never negative, so the tally of signs says nothing here."], "members": [{"member": "La2O3 (Ia-3)", "note": "It is (+1/−1) in each method.", "r²SCAN": 1.1, "HSE06": 1.26, "DD-RSH-CAM": 2.28}, {"member": "La2O3 (P-3m1)", "note": "It is (+1/−1) in each method.", "r²SCAN": 1.21, "HSE06": 1.32, "DD-RSH-CAM": 2.08}, {"member": "LaAlO3 (R-3c)", "note": "It is (+1/−1) in HSE06 and DD-RSH-CAM. It rests on a trapped carrier's orbital in r²SCAN. It has no larger supercell.", "r²SCAN": 0.77, "HSE06": 0.62, "DD-RSH-CAM": 1.39}], "agreement": {"margin": 0.05, "all methods": {"on_each_member's_sign": {"agree": 3, "disagree": 0}, "on_each_pair's_order": {"agree": 2, "disagree": 1}}, "HSE06 against r²SCAN": {"on_each_member's_sign": {"agree": 3, "disagree": 0}, "on_each_pair's_order": {"agree": 3, "disagree": 0}, "mean_difference": 0.04, "mean_absolute_difference_as_percent_of_the_mean_size": 13.6, "mean_absolute_difference_in_changes_between_members_as_percent_of_their_mean_size": 70.5}, "DD-RSH-CAM against r²SCAN": {"on_each_member's_sign": {"agree": 3, "disagree": 0}, "on_each_pair's_order": {"agree": 2, "disagree": 1}, "mean_difference": 0.89, "mean_absolute_difference_as_percent_of_the_mean_size": 86.7, "mean_absolute_difference_in_changes_between_members_as_percent_of_their_mean_size": 127.3}}}, {"quantity": "formation energy from the elements at 0 K, with the Fermi level in mid-gap, in eV", "methods_and_checks": ["The guest comes from its element at 0 K, and any atom that it replaces returns to its own, so no compound limits their chemical potentials. The Fermi level is in the middle of HSE06's gap, and each method has its own lowest charge there. The elements have r²SCAN's structures and magnetic orders in each method, but for weak moments and moves worth under 0.05 eV, and any change that r²SCAN found in a larger supercell is added in each. Unless it's noted otherwise, the r²SCAN and rev-vdW-DF2 values are VASP's, shifted by our DFT code's difference from it on single points in r²SCAN. The HSE06 value comes from the same code and supercells as its levels, with no dispersion forces. The rev-vdW-DF2 value comes from single points in VASP on r²SCAN's structures and spins, at each charge within 0.5 eV of the lowest in r²SCAN. HSE06's and rev-vdW-DF2's formation energies haven't been checked against measurements."], "members": [{"member": "La2O3 (Ia-3)", "note": "HSE06's value rests on elemental La, and a hybrid is poorly suited to a metal with partly filled d bands.", "r²SCAN": 6.77, "HSE06": 6.68, "rev-vdW-DF2": 6.44}, {"member": "La2O3 (P-3m1)", "note": "HSE06's value rests on elemental La, and a hybrid is poorly suited to a metal with partly filled d bands.", "r²SCAN": 5.84, "HSE06": 5.72, "rev-vdW-DF2": 5.62}, {"member": "LaAlO3 (R-3c)", "note": "HSE06's value rests on elemental La, and a hybrid is poorly suited to a metal with partly filled d bands. It has no larger supercell.", "r²SCAN": 7.15, "HSE06": 6.83, "rev-vdW-DF2": 6.82}], "agreement": {"margin": 0.1, "all methods": {"on_each_member's_sign": {"agree": 3, "disagree": 0}, "on_each_pair's_order": {"agree": 3, "disagree": 0}}, "HSE06 against r²SCAN": {"on_each_member's_sign": {"agree": 3, "disagree": 0}, "on_each_pair's_order": {"agree": 3, "disagree": 0}, "mean_difference": -0.177, "mean_absolute_difference_as_percent_of_the_mean_size": 2.7, "mean_absolute_difference_in_changes_between_members_as_percent_of_their_mean_size": 17.6}, "rev-vdW-DF2 against r²SCAN": {"on_each_member's_sign": {"agree": 3, "disagree": 0}, "on_each_pair's_order": {"agree": 3, "disagree": 0}, "mean_difference": -0.293, "mean_absolute_difference_as_percent_of_the_mean_size": 4.5, "mean_absolute_difference_in_changes_between_members_as_percent_of_their_mean_size": 8.4}}}]}